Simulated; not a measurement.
{"material": "amorphous SiO₂/largely crystalline HfO₂ with an oxide layer of 75% Al and 25% Eu", "family": "dipole layers between amorphous silica and largely crystalline hafnia", "design": {"dopant": "Eu", "codopant": "Al", "share": 75}, "added_cations_1e14_per_cm2": {"Al": 5.44, "Eu": 1.81}, "method": "Learned potentials made this structure. NEP89 quenched the two films, and PET-MAD relaxed them, and then, with every mass set to 25 u, melted the middle of the stack at 5000 K, held it at 3200 K for 4.5 ps, cooled it to 1400 K in 9 ps and then to 100 K, and relaxed it. r²SCAN in VASP at 420 eV (PAW, Γ point, dipole correction) then relaxed it for up to 12 steps, towards 0.12 eV/Å. Atoms tagged 0 stayed where the potentials put them, and those tagged 2 moved as one body. A threshold shift is the vacuum step of a blank, which is the same stack with a layer of HfO₂, less this stack's. The learned potential is poor for open 4f shells, so it melted Y in place of Eu, and only the DFT relaxation tells the two apart. There Eu is trivalent, with its 4f electrons held in the core, so their levels are left out of the gap. Our DFT code has no PAW file of Eu, Gd or Yb with 4f in the core, so VASP calculated these cells. The undoped ones are our DFT code's.", "check_against_measurements": "This method missed its check: for six elements, differences between mean shifts were 0.32 V off, where 0.25 was allowed and predicting no change gives 0.44. That supports a large change's direction, and not its size. The other quantities are unchecked. Measured with Al alone, in other stacks: +40 mV for each 10¹⁴/cm² (Suarez-Segovia et al., IEEE Electron Device Letters), and +0.12 V for 0.56 nm of its oxide (Zheng et al., IEEE Transactions on Electron Devices, 2022). No measured shift was compared for Eu.", "limits": "There is no silicon channel, gate metal or fixed charge, and the layer was put at the interface by hand. The potentials have no explicit long-range electrostatics. PET-MAD's energies favour large dipoles more than r²SCAN's do, so it probably exaggerates differences between layers. The slab's free faces can set its gap. The melt's height is fixed by an assumed volume for each oxide, which the added thickness mostly repeats.", "note": "This is one small glass. Its step scatters from glass to glass by 0.6 to 1.2 V, depending on the layer, so only the mean of many is a prediction. A state's shares are of its weight inside VASP's PAW spheres, and another division would give other shares.", "zero_of_the_shifts": "The blank only adds HfO₂ to HfO₂, which should shift nothing, yet its vacuum step lies 0.26 ± 0.05 V from that of the stack with no layer, for an unknown cause. So the zero of these shifts is unsure by about that much, and those from the blank were mostly more negative than the measured ones.", "threshold_shift_of_all_cells_V": {"mean": 0.061, "standard_error": 0.088, "cells": 125, "mean_from_the_stack_with_no_layer": 0.329}, "r2SCAN": {"vacuum_step_hafnia_less_silica_eV": -0.181, "slab_gap_eV": 3.62, "highest_filled_state_shares": {"O": 0.9, "Si": 0.0, "Hf": 0.1, "Al": 0.0, "Eu": 0.0}, "lowest_empty_state_shares": {"O": 0.56, "Si": 0.34, "Hf": 0.02, "Al": 0.05, "Eu": 0.04}, "threshold_shift_V": -1.109, "largest_force_left_eV_per_angstrom": 0.243, "dopants": {"Al": {"effective_coordination_number": 3.72, "oxygen_bond_angstrom": 1.748, "share_of_its_oxygens_on_Si": 0.47, "share_of_its_oxygens_on_Hf": 0.47}, "Eu": {"effective_coordination_number": 4.38, "oxygen_bond_angstrom": 2.245, "share_of_its_oxygens_on_Si": 0.1, "share_of_its_oxygens_on_Hf": 0.7}}, "Si_O_Si_bridges": 44, "oxygens_on_one_Si": 8, "O_O_bonds": 0}, "structure_from_the_learned_potentials": {"cell_angstrom": [10.5, 10.5, 29.0], "elements": "O O O Si O Si Si Si Si O O O Si O O Si O O Si O Si O O Si O Si O Si O Si O O O O O Si O O Si O Si O O O O O O Si O O O O O O O Si O Si Si Si Si O Si O O O O O Si O O O O Hf O Hf Hf O O O O O O O O O Hf Hf O O O Hf O Hf O O O O Hf O Hf O O O Hf O Hf Hf O O O O Hf Hf Hf O Hf Hf O Hf O O O Hf Hf Hf O O O Hf O Hf O O O O O O O O Hf O O O O O O O Al Al O O Al O O Eu O O Al O Al Eu O Al", "tags": "10100111100101111100001100001000111111010101001000010001111010110101010022122122122221112121112222212211211121221221111211112212122111212111122211111111111111111111", "positions_angstrom": [[2.343, 5.133, 10.813], [8.64, 5.703, 7.779], [2.317, 9.77, 9.311], [5.654, 4.928, 6.969], [6.681, 10.021, 9.079], [5.921, 0.904, 9.323], [8.783, 6.005, 15.244], [2.609, 6.416, 11.822], [1.46, 4.744, 9.5], [6.353, 4.644, 8.416], [8.553, 8.902, 7.661], [1.657, 1.968, 12.988], [1.719, 0.686, 8.76], [8.064, 0.605, 12.342], [9.332, 6.16, 11.493], [9.223, 10.126, 11.675], [4.604, 0.491, 10.176], [0.206, 0.06, 12.062], [2.967, 1.622, 6.191], [2.766, 3.223, 5.88], [8.082, 9.222, 9.158], [2.188, 3.916, 8.249], [7.846, 7.813, 9.942], [1.538, 0.96, 11.741], [8.873, 7.211, 5.632], [7.969, 4.474, 8.626], [9.904, 9.843, 5.62], [2.728, 4.519, 6.834], [9.588, 3.66, 12.403], [0.227, 0.651, 6.161], [0.451, 7.987, 7.001], [4.494, 1.259, 5.697], [6.971, 2.923, 12.863], [9.104, 10.106, 10.057], [8.146, 4.385, 10.203], [2.977, 8.319, 9.576], [1.463, 1.476, 10.184], [6.708, 7.072, 12.093], [8.563, 2.838, 6.238], [2.869, 0.023, 11.993], [8.208, 5.837, 6.208], [6.793, 1.838, 10.337], [2.876, 1.287, 7.785], [2.099, 5.609, 16.112], [8.455, 3.114, 7.852], [5.592, 3.574, 6.104], [5.53, 9.845, 18.127], [9.53, 8.482, 6.447], [0.432, 0.506, 7.776], [6.58, 5.996, 6.161], [1.726, 0.815, 5.499], [2.211, 7.712, 10.875], [4.114, 5.325, 7.095], [0.811, 6.047, 8.788], [7.326, 1.817, 5.823], [8.273, 7.356, 11.436], [5.062, 9.07, 12.185], [4.45, 0.011, 11.734], [5.153, 7.651, 11.426], [1.43, 6.865, 7.536], [6.827, 1.675, 11.934], [1.761, 5.754, 6.384], [9.492, 4.55, 11.107], [0.156, 4.03, 10.108], [8.563, 4.352, 5.552], [4.253, 6.45, 11.938], [5.712, 1.647, 7.936], [4.602, 8.07, 9.925], [5.797, 2.002, 6.365], [8.876, 8.635, 12.23], [2.737, 7.598, 8.166], [9.898, 2.016, 5.857], [8.239, 3.13, 21.688], [9.713, 10.129, 23.072], [0.943, 0.816, 15.681], [9.714, 3.129, 23.073], [1.875, 8.379, 21.969], [2.13, 4.563, 19.829], [0.509, 4.877, 23.44], [2.988, 6.629, 21.685], [3.928, 8.2, 19.356], [5.71, 6.631, 21.491], [8.568, 1.38, 23.501], [3.316, 4.879, 23.499], [8.237, 6.632, 21.689], [7.913, 5.216, 13.971], [3.83, 10.293, 19.529], [4.56, 10.056, 16.254], [0.508, 8.38, 23.443], [7.59, 1.582, 20.01], [5.708, 10.129, 21.492], [1.365, 1.501, 17.868], [4.93, 1.594, 19.236], [2.015, 8.422, 17.798], [0.462, 3.128, 21.485], [5.757, 1.379, 23.448], [2.991, 3.129, 21.684], [8.568, 8.381, 23.501], [4.462, 3.128, 23.075], [0.404, 9.91, 17.692], [7.126, 1.38, 21.976], [3.315, 1.38, 23.498], [2.42, 1.421, 19.832], [5.111, 5.964, 14.529], [7.127, 4.88, 21.975], [10.32, 1.573, 19.227], [5.356, 6.846, 19.375], [10.006, 9.956, 19.524], [0.459, 10.128, 21.486], [8.107, 2.648, 17.812], [0.46, 6.63, 21.486], [8.569, 4.882, 23.5], [8.869, 6.564, 19.408], [7.124, 8.381, 21.978], [1.878, 4.878, 21.969], [6.086, 1.227, 16.356], [1.28, 4.815, 17.981], [7.382, 8.493, 17.062], [7.66, 7.205, 15.226], [4.459, 10.129, 23.076], [2.986, 0.05, 17.678], [8.856, 9.772, 15.62], [9.999, 4.797, 19.027], [3.745, 3.305, 19.499], [1.876, 1.38, 21.969], [9.713, 6.63, 23.072], [7.082, 7.808, 19.752], [5.757, 4.879, 23.445], [8.827, 4.912, 16.384], [4.46, 6.628, 23.075], [5.712, 3.128, 21.491], [6.725, 1.037, 18.279], [7.601, 4.874, 19.908], [1.71, 9.213, 19.681], [3.315, 8.379, 23.497], [3.649, 8.202, 16.529], [0.508, 1.38, 23.44], [1.114, 8.359, 15.734], [0.295, 3.102, 17.072], [3.638, 0.635, 14.864], [8.924, 3.141, 19.605], [2.987, 10.13, 21.685], [8.237, 10.13, 21.688], [5.756, 8.379, 23.45], [4.614, 5.005, 18.766], [1.998, 6.523, 13.276], [10.171, 6.366, 14.627], [5.986, 7.038, 17.48], [6.605, 6.44, 13.974], [1.321, 6.726, 14.915], [5.471, 0.987, 12.54], [2.706, 3.094, 17.784], [0.051, 9.754, 15.941], [6.191, 9.272, 15.435], [8.855, 7.31, 17.596], [4.289, 6.078, 16.381], [8.181, 10.06, 18.286], [8.689, 2.486, 14.966], [8.382, 3.559, 13.62], [9.604, 8.22, 20.134], [2.112, 1.238, 14.489], [7.388, 0.556, 14.788], [1.233, 6.762, 18.331], [9.122, 3.221, 16.502]]}, "structure_after_r2SCAN": {"cell_angstrom": [10.5, 10.5, 29.0], "elements": "O O O Si O Si Si Si Si O O O Si O O Si O O Si O Si O O Si O Si O Si O Si O O O O O Si O O Si O Si O O O O O O Si O O O O O O O Si O Si Si Si Si O Si O O O O O Si O O O O Hf O Hf Hf O O O O O O O O O Hf Hf O O O Hf O Hf O O O O Hf O Hf O O O Hf O Hf Hf O O O O Hf Hf Hf O Hf Hf O Hf O O O Hf Hf Hf O O O Hf O Hf O O O O O O O O Hf O O O O O O O Al Al O O Al O O Eu O O Al O Al Eu O Al", "tags": "10100111100101111100001100001000111111010101001000010001111010110101010022122122122221112121112222212211211121221221111211112212122111212111122211111111111111111111", "positions_angstrom": [[2.284, 5.162, 10.851], [8.64, 5.703, 7.779], [2.32, 9.78, 9.294], [5.654, 4.928, 6.969], [6.681, 10.021, 9.079], [5.918, 0.907, 9.324], [8.781, 6.3, 15.124], [2.599, 6.47, 11.831], [1.454, 4.744, 9.509], [6.353, 4.644, 8.416], [8.553, 8.902, 7.661], [1.616, 2.08, 12.92], [1.719, 0.686, 8.76], [8.095, 0.677, 12.261], [9.343, 6.203, 11.433], [9.233, 10.159, 11.649], [4.604, 0.514, 10.182], [0.214, 0.086, 12.049], [2.967, 1.622, 6.191], [2.766, 3.223, 5.88], [8.082, 9.222, 9.158], [2.188, 3.916, 8.249], [7.851, 7.811, 9.917], [1.527, 1.011, 11.728], [8.873, 7.211, 5.632], [7.969, 4.474, 8.626], [9.904, 9.843, 5.62], [2.728, 4.519, 6.834], [9.592, 3.74, 12.407], [0.227, 0.651, 6.161], [0.451, 7.987, 7.001], [4.494, 1.259, 5.697], [7.003, 2.987, 12.827], [9.124, 10.108, 10.026], [8.141, 4.397, 10.201], [2.992, 8.34, 9.562], [1.454, 1.496, 10.159], [6.687, 7.141, 12.048], [8.563, 2.838, 6.238], [2.865, 0.096, 11.989], [8.208, 5.837, 6.208], [6.782, 1.888, 10.297], [2.876, 1.287, 7.785], [1.952, 5.959, 16.112], [8.455, 3.114, 7.852], [5.592, 3.574, 6.104], [5.441, 10.184, 18.095], [9.53, 8.482, 6.447], [0.432, 0.506, 7.776], [6.58, 5.996, 6.161], [1.726, 0.815, 5.499], [2.218, 7.746, 10.853], [4.114, 5.325, 7.095], [0.811, 6.047, 8.788], [7.326, 1.817, 5.823], [8.268, 7.386, 11.421], [5.009, 9.099, 12.18], [4.445, 0.068, 11.752], [5.137, 7.691, 11.402], [1.43, 6.865, 7.536], [6.854, 1.74, 11.892], [1.761, 5.754, 6.384], [9.496, 4.589, 11.087], [0.133, 4.028, 10.075], [8.563, 4.352, 5.552], [4.249, 6.457, 11.854], [5.712, 1.647, 7.936], [4.619, 8.114, 9.891], [5.797, 2.002, 6.365], [8.85, 8.679, 12.202], [2.737, 7.598, 8.166], [9.898, 2.016, 5.857], [8.154, 3.526, 21.566], [9.627, 10.525, 22.951], [0.865, 1.094, 15.672], [9.629, 3.526, 22.951], [1.79, 8.775, 21.848], [2.073, 4.963, 19.718], [0.423, 5.274, 23.319], [2.903, 7.025, 21.563], [3.927, 8.48, 19.223], [5.624, 7.027, 21.369], [8.482, 1.777, 23.38], [3.231, 5.276, 23.377], [8.152, 7.029, 21.567], [7.917, 5.402, 13.887], [3.741, 10.574, 19.473], [4.449, 10.281, 16.24], [0.422, 8.776, 23.322], [7.516, 1.926, 19.907], [5.623, 10.526, 21.37], [1.308, 1.832, 17.85], [4.816, 1.944, 19.163], [1.926, 8.695, 17.822], [0.377, 3.525, 21.363], [5.671, 1.775, 23.326], [2.905, 3.526, 21.563], [8.483, 8.778, 23.38], [4.377, 3.524, 22.953], [0.311, 10.21, 17.732], [7.04, 1.777, 21.855], [3.23, 1.776, 23.376], [2.322, 1.778, 19.737], [5.055, 6.112, 14.44], [7.042, 5.276, 21.853], [10.22, 1.955, 19.152], [5.35, 7.14, 19.268], [9.704, 10.414, 19.441], [0.374, 10.524, 21.364], [7.983, 3.024, 17.735], [0.375, 7.026, 21.364], [8.484, 5.278, 23.379], [8.925, 6.944, 19.362], [7.038, 8.777, 21.856], [1.792, 5.274, 21.848], [5.94, 1.53, 16.296], [1.16, 5.149, 17.919], [7.307, 8.783, 17.08], [7.582, 7.422, 15.122], [4.374, 10.525, 22.954], [2.9, 0.342, 17.619], [8.774, 10.01, 15.644], [9.915, 5.107, 18.957], [3.653, 3.645, 19.429], [1.791, 1.776, 21.847], [9.628, 7.026, 22.951], [7.052, 8.162, 19.567], [5.672, 5.275, 23.324], [8.921, 5.224, 16.27], [4.375, 7.024, 22.954], [5.626, 3.525, 21.369], [6.558, 1.414, 18.199], [7.544, 5.29, 19.808], [1.797, 9.508, 19.667], [3.23, 8.776, 23.375], [3.539, 8.45, 16.497], [0.422, 1.776, 23.319], [1.039, 8.68, 15.701], [0.244, 3.404, 17.032], [3.558, 0.794, 14.784], [8.793, 3.524, 19.522], [2.902, 10.526, 21.564], [8.151, 10.527, 21.567], [5.67, 8.776, 23.328], [4.583, 5.297, 18.701], [2.031, 6.683, 13.292], [10.118, 6.766, 14.454], [5.918, 7.318, 17.37], [6.565, 6.565, 13.932], [1.256, 7.065, 14.875], [5.517, 1.022, 12.522], [2.639, 3.439, 17.717], [-0.034, 10.045, 15.979], [6.109, 9.519, 15.472], [8.795, 7.612, 17.532], [4.223, 6.259, 16.339], [8.045, 10.447, 18.223], [8.644, 2.721, 14.98], [8.364, 3.726, 13.605], [9.542, 8.649, 20.072], [2.036, 1.43, 14.471], [7.282, 0.803, 14.744], [0.977, 7.104, 18.311], [9.084, 3.524, 16.465]]}, "run_times": ["melt and quench of 2 cells with the learned potential PET-MAD, 64 runs (164 atoms): 3,118 to 6,490 s each on 4 vCPUs (AMD EPYC).", "r²SCAN relaxation in VASP, 128 runs (164 atoms): 824 to 10,440 s each on 16 vCPUs (AMD EPYC, Intel Xeon).", "HSE06 single point in VASP, 4 runs (164 atoms): 1,146 to 2,116 s each on 16 vCPUs (AMD EPYC)."]}